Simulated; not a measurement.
{"formula": "Nd6CdSi2S14", "space_group": "P3", "property": "relaxed structure and formation energy", "method": {"name": "r²SCAN", "program": "our DFT code", "known_error": "On compounds of trivalent lanthanides with 4f in the core in our tests, it missed measured volumes by 1.5% and five formation enthalpies by 0.1 eV per atom on average. Its competing phases and elements may have used any of our builds. Put on one zero, their energies agreed within 0.13 meV per atom in nine of ten, but about one magnetic run in fifty ended in another state."}, "notes": ["A learned potential took the relaxation's first steps, and DFT finished it. No distortion of lower symmetry was looked for, except any that an order of spins or orbitals brings, so the crystal may be unstable against one.", "The hull is built from a list of measured and predicted phases of these elements, in the same method. Most of those were relaxed by a learned potential and then loosely by DFT, which in a few left the potential's cell as it was.", "A label such as Nd1 counts that element's sites, in the structure's order.", "Our list of phases has no other structure of this formula, so none was compared.", "Nd is calculated as trivalent, with its 4f electrons held in the core, so their moment and levels are left out. Its PAW file is pslibrary's, regenerated with an added f projector that was set by agreement with VASP.", "Holding 4f in the core leaves false steps in formation energy from one lanthanide to the next. The energy above the hull mostly cancels these steps. A frozen 4f shell overstates the lanthanides' contraction. In our r²SCAN tests against measured cells, insulators' volumes were typically 2% too large with Pr or Nd and 1 to 2% too small with Dy to Tm, against 0.5% too large with Y, La or Lu.", "The gap in r²SCAN is usually too narrow, but the 4f levels that are left out, above all Pr's and Tb's, can really lie inside a wide gap, and make the real one narrower still."], "structure": {"cell": {"a": 10.256, "c": 5.722}, "sites": [["Nd", "3d", 0.1227, 0.358, 0], ["Nd", "3d", 0.3582, 0.2351, 0.494], ["Cd", "1a", 0, 0, 0.7555], ["Si", "1b", "1/3", "2/3", 0.4131], ["Si", "1c", "2/3", "1/3", 0.9053], ["S", "1b", "1/3", "2/3", 0.779], ["S", "1c", "2/3", "1/3", 0.272], ["S", "3d", 0.0877, 0.255, 0.5162], ["S", "3d", 0.1148, 0.5911, 0.2683], ["S", "3d", 0.2544, 0.1689, 0.0051], ["S", "3d", 0.5236, 0.1145, 0.7628]], "relaxed_in": "r²SCAN", "before_relaxation": {"source": "a calculated one from the Alexandria database", "space_group": "P3", "cell": {"a": 10.277, "c": 5.728}, "sites": [["Nd", "3d", 0.1223, 0.3575, 0], ["Nd", "3d", 0.3578, 0.2353, 0.4953], ["Cd", "1a", 0, 0, 0.7554], ["Si", "1b", "1/3", "2/3", 0.4139], ["Si", "1c", "2/3", "1/3", 0.9064], ["S", "1b", "1/3", "2/3", 0.7817], ["S", "1c", "2/3", "1/3", 0.2748], ["S", "3d", 0.0879, 0.2565, 0.5161], ["S", "3d", 0.1145, 0.5916, 0.2672], ["S", "3d", 0.2557, 0.1703, 0.0055], ["S", "3d", 0.5227, 0.1142, 0.7618]]}}, "values": {"formation_energy_eV_per_atom": -1.871, "energy_above_hull_meV_per_atom": 0, "band_gap_eV": 2.15, "gap_is_direct": false, "least_direct_gap_eV": 2.21, "density_g_per_cm3": 4.72, "volume_Å3_per_atom": 22.66, "magnetic_order_without_4f_moments": "none", "dimensions_of_bonding": 3, "is_polar": true, "nearest_neighbours_Å": {"Si–S": 2.09, "Cd–S": 2.68, "Nd–S": 2.86}, "neighbours": {"Nd1": "8 S at 2.86 to 3.10 Å and 1 Cd at 3.52 Å", "Nd2": "8 S at 2.88 to 3.07 Å", "Cd": "6 S (3 at 2.68 and 3 at 2.71 Å) and 6 Nd (3 at 3.52 and 3 at 3.56 Å) [CdS₆ octahedron, angles 84 to 96°]", "Si1 and Si2": "4 S at 2.09 to 2.14 Å [SiS₄ tetrahedron, angles 106 to 113°]", "S1, S2, S4 and S6": "1 Si at 2.09 to 2.14 Å and 3 Nd at 2.88 to 3.07 Å", "S3 and S5": "1 Cd at 2.68 to 2.71 Å and 4 Nd at 2.86 to 3.10 Å"}, "shortest_distances_of_other_pairs_Å": {"Nd–Si": 3.66}, "lowest_mixture_of_other_formulas": [{"formula": "Nd4Si3S12", "space_group": "P2_1/c", "share_of_atoms": 0.551, "formation_energy_eV_per_atom": -1.666, "structure_is_by_analogy": true}, {"formula": "Nd2S3", "space_group": "Pnma", "share_of_atoms": 0.362, "formation_energy_eV_per_atom": -2.39, "structure_is_from": "the Materials Project"}, {"formula": "CdS", "space_group": "P6_3mc", "share_of_atoms": 0.087, "formation_energy_eV_per_atom": -0.81, "structure_is_from": "the Materials Project"}], "energy_above_that_mixture_meV_per_atom": -17}, "notes_on_the_results": {"notes": ["Through its 8 S, each Nd shares faces with 2 Nd and 1 Cd, edges with 4 Nd and 1 Si, and corners with 6 Nd, 1 Cd and 2 Si. Through its 6 S, Cd shares faces with 6 Nd, and corners with 6 Nd. Through its 4 S, each Si shares edges with 3 Nd, and corners with 6 Nd.", "The formation energy is relative to double hcp Nd, hcp Cd, diamond Si and orthorhombic S₈.", "The relaxed crystal is itself among the listed phases, one built by analogy with a form of Pr₆CdSi₂S₁₄.", "No moments survive from a start with parallel spins.", "The band gap is indirect, from M to a point near k = (0.32, 0.32, 0). At their nearest, the two edges' k-points lie 0.19 Å⁻¹ apart. The least direct gap lies at M. Here k is in the reciprocal axes of the conventional cell."]}, "run_times": {"relaxation_and_ground_state": ["The learned potential PET-OMat, first guess at the structure, which DFT may not use (23 atoms): 10 s on 4 vCPUs (Intel Xeon).", "Our DFT code, r²SCAN single point (23 atoms, 24 k-points, spin-polarised): 45 s on 4 vCPUs (Intel Xeon).", "Our DFT code, r²SCAN single point (23 atoms, 112 k-points): 21 s on 16 vCPUs (Intel Xeon).", "Our DFT code, r²SCAN relaxation (23 atoms, 24 k-points, 6 steps): 8 s on 16 vCPUs (AMD EPYC).", "Our DFT code, r²SCAN single point with band energies, 3 runs (23 atoms, 24 k-points): from 13 s (bands at 21 k-points) to 27 s (bands at 32 k-points) on 16 vCPUs (Intel Xeon), summing to 56 s.", "Together these used 26 vCPU-minutes."]}}